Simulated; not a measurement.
{"formula": "La2Ti2SiO9", "space_group": "C2/m", "property": "point defect", "of": {"defect": "Nd on La's site", "site": ["La", "4i", 0.1057, 0, 0.6947]}, "method": {"name": "r²SCAN supercell at one k-point, searched from several starting structures in PBEsol, corrected for its size, and set against HSE06's band edges, with the 4f electrons of Nd held in the core, as many as Nd³⁺ has", "program": "VASP 6.6.1, with our DFT code for the band edges and the permittivity, and pydefect 0.10.1 for the correction", "known_error": "This sort of defect wasn't checked systematically, but donors' levels deeper than 0.1 eV were 0.4 eV from measured ones on average, and anion vacancies' 0.6 eV; any level at which the 4f shell of Nd gains or loses an electron is missing, and so is any charge that needs one; formation energies were 0.5 eV off for Schottky and Frenkel pairs, nearly all in halides, and a like calculation of neutral oxygen vacancies was 0.8 eV off."}, "notes": ["The 4f electrons of Nd are held in the core, so any band edge, level or trapping that they would bring is left out.", "O₂ is taken as no richer than at 1000 K and 1 bar, and all else is at 0 K.", "An electron that might trap itself beside it wasn't sought. Only the nearest neighbours are listed, so longer bonds may be left out. In such a compound of Ti, HSE06's gap may be too wide as well as too narrow, and the levels' depths err with it. The edges' error also passes into the formation energies of charged states, and of those with a shallow or localised carrier.", "The remaining notes are on the crystal's structure and ground state.", "In a wide-gap oxide of Ti, V, Nb, Ta, Mo or W, the gap in r²SCAN is typically 0 to 15% below the measured edge of absorption, by our tests."], "caution": "Some of these results are doubtful; see the notes after them.", "values": {"host_band_gap_eV": 4.25, "stable_charges": [0], "transition_levels": [], "formation_energy_with_fermi_level_at_valence_band_top_eV": {"0": 0.05}, "formation_energy_with_fermi_level_in_mid_gap_eV": 0.05, "growth_for_these_energies": {"favours_the_defect": "most", "chemical_potentials_from_elements_at_0_K_eV": {"Nd": -3.78, "La": -4.06}, "in_equilibrium_with": ["solid Nd₂Si₂O₇ from the Materials Project", "solid Nd₂Ti₄O₁₁ from the Materials Project"]}}, "structure": {"cell": {"a": 17.025, "b": 5.744, "c": 7.66, "beta": 111.09}, "sites": [["La", "4i", 0.1057, 0, 0.6947], ["La", "4i", 0.2114, 0, 0.3042], ["Ti", "4g", 0, 0.2412, 0], ["Ti", "4i", 0.4187, 0, 0.5523], ["Si", "4i", 0.3382, 0, 0.0208], ["O", "4h", 0, 0.2783, 0.5], ["O", "4i", 0.0242, 0, 0.1779], ["O", "4i", 0.2451, 0, 0.8695], ["O", "4i", 0.3463, 0, 0.2368], ["O", "4i", 0.4726, 0, 0.814], ["O", "8j", 0.1169, 0.2576, 0.0126], ["O", "8j", 0.1605, 0.2604, 0.4819]], "relaxed_in": "r²SCAN", "starting_structure": "a measured one from the Crystallography Open Database"}, "ground_state": {"method": "r²SCAN", "program": "our DFT code", "energy_above_hull_meV_per_atom": 0, "magnetic_order": "none"}, "notes_on_the_results": {"notes": ["Charges from +2 to −2 were calculated, in a supercell of 84 atoms whose images lie 9.6 Å apart. There, at one mean-value k-point, away from Γ, VASP relaxed 18 defect structures with PBEsol, and then, with r²SCAN, the best at each charge that the defect held. A relaxation stops, often at its first step in the second functional, once it is predicted to gain under 4 meV more in the first or 8 meV in the second, and that gain is counted. One that runs out of steps may have up to 50 meV left. The size correction (after Kumagai and Oba) uses a static permittivity of 26 to 40 by axis. Of two sites it is on the one that is lowest at a charge of 0, by 0.04 eV in PBEsol. Its other charges were started only there, and on another site its levels may differ.", "Aligned by the mean electrostatic potential, HSE06's valence-band top lies 0.67 eV below r²SCAN's, and its conduction-band bottom 0.51 eV above r²SCAN's, whose gap is 3.07 eV with the supercell's settings. Unless it is said below, a deep level stays put while those edges move, so its depth changes by that edge's shift.", "At a charge of 0, it has 6 O at 2.26 to 2.67 Å, where La had 6 O at 2.27 to 2.72 Å. At a charge of +1 the defect has the localised hole. 59% of its orbital is on one O, with 23% on another O nearby. The first O's bond to Ti, of 1.89 Å, lengthens by 0.16 Å, its 2 bonds to La, of 2.39 to 2.61 Å, lengthen by between 0.10 and 0.13 Å, and its bond to Nd, of 2.56 Å, shortens by 0.05 Å.", "At a charge of +2 it or the atoms near it can rearrange, but the best such structure that was found misses being stable by 0.70 eV where it comes nearest: it has 7 O at 2.31 to 2.72 Å, where La had 8 O at 2.27 to 2.80 Å (of which 1 O is now 3.27 Å away), and one O atom has moved 1.2 Å away from the defect's site, and two O have formed a bond of 1.54 Å.", "The following capture's numbers are only for information, and aren't settled, since the energy of one of its two charges isn't. At a charge of +1 the defect can capture an electron from the conduction-band bottom, which frees 3.47 eV. The atoms then move, by 3.8 amu^½ Å in mass-weighted distance, and give 1.30 eV to phonons, so the emission peaks at 2.18 eV. Of that relaxation, 0.33 eV is the correction for the cell's size, mostly for the ions' polarisation beyond it. The motion and its forces are only those within the cell. By the forces that set off that motion, the phonons' mean energy is 61 meV, and so the Huang–Rhys factor is 21. That makes the band 0.66 eV wide at half its height in the cold, and 0.73 eV at 300 K. The two states' parabolas cross 0.92 eV up, which is the classical barrier to capture without light. Any error in HSE06's gap passes into these energies.", "A hole traps itself beside it by 0.78 eV, and in the perfect crystal by 0.75 eV, so the defect hardly binds it, and the energy and levels at a charge of +1 aren't counted.", "These numbers aren't settled, and are only for information. With the Fermi level at the valence-band top, the formation energy came out at −0.03 eV at a charge of +2 and −0.73 eV at +1. A localised carrier's energy is from an orbital of the distorted cell without it, and moves with its band edge from r²SCAN to HSE06. Counted from the valence-band top, the runs put the level (+1/0) at 0.78 eV."]}, "run_times": {"this_property": ["Our DFT code, r²SCAN single point (28 atoms, 36 k-points): 7 s on 16 vCPUs (AMD EPYC).", "Our DFT code, HSE06 single point with band energies (28 atoms, 16 k-points, bands at 2 k-points): 2.2 min on 16 vCPUs (AMD EPYC).", "Our DFT code, r²SCAN single point with band energies (28 atoms, 60 k-points, bands at 4 k-points): 20 s on 4 vCPUs (AMD EPYC 9R45).", "Our DFT code, r²SCAN DFPT Γ-point phonons, permittivity and Born charges with their ground state (28 atoms, 36 k-points, further k-points of its own for the field's response): 93 s on 16 vCPUs (AMD EPYC).", "pydefect, finite-size charge corrections, 23 runs: 2 to 4 s each on 4 vCPUs, summing to 62 s.", "Its runs, timed or not, include those on the perfect crystal, and any on an element, but not those behind its hull of competing phases."]}}